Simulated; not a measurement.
{"subject": "Diffusion of Pd along the coincidence interface of Cu(111) with O-terminated α-quartz SiO2(0001)", "series": ["Solutes and the host's own atoms diffusing along the coincidence interface of Cu(111) with O-terminated α-quartz SiO2(0001), in which the moving element changes", "Diffusion of Pd along interfaces of Cu (fcc), in which the liner or cap changes"], "method": "Plane-wave PAW r²SCAN, at a cutoff of 540 eV, with no spin–orbit coupling, zero-point energy, tunnelling or entropy. The periodic cell has 138 sites and one defect, 8.8 Å from its images. Its size is fixed, as are the atoms at its second interface, 14.3 Å away through the Cu and 10.8 Å on the other side. The perfect crystal's cell has 108 sites, and meshes that are about as dense. A learned potential proposed the defect's forms and the hops between them, some of several atoms at once, from 4.5 Å into the Cu, where heights are negative, to 1.0 Å beyond the interface. The guest wasn't tried on the sites of the SiO2 or inside that, where it may lie lower. An optimiser of ours then relaxed on r²SCAN's forces the forms that might be lowest, and the forms and saddles of the lowest routes, aiming at 0.03 eV/Å, on 6 k-points and with a Gaussian smearing of 0.25 eV. Those runs had no spin. It passed by those of the host's hops that the potential, corrected by the case's DFT results, put about 0.3 eV or more under their route's top. Hops in which atoms pass from site to site in a ring round the cell were left out. Each relaxed hop was traced from end to end, in steps that move no atom by more than about 1 Å, so a short one may have no points but its ends and its top. No frequencies were calculated. Each energy is a single point on 36 k-points, with a search for lower electronic states, extrapolated from a smearing of 0.15 eV. There the program solves a few k-points and interpolates to the rest, and the search's trials take a coarser mesh. The other methods are such single points on r²SCAN's deciding structures, on 36 k-points, scaled to their own volume of Cu: PBEsol (510 eV, lengths × 0.9964) and RPBE (510 eV, lengths × 1.0269). Lengths, charges and moments are r²SCAN's. A route is a chain of hops that carries Pd on without end, at least partly along the named direction, and its migration barrier is its highest point over that defect's lowest form. A guest and its vacancy or extra atom travel together, within about half the cell's width, so routes on which they part are left out. Each activation energy counts from the lowest state in its own cell, so where the interface binds the mover it can have a higher one than the crystal and still carry more. An activation energy adds the cost of forming that defect from the lowest state of Pd in the same cell, with the host's atoms taken from or given to the perfect crystal.", "known_errors": "In random cases without a gap, a second search, twice as hard and on another potential, changed the easiest direction's value by 0.03 eV on average (2% of the mean value), and by over 0.1 eV in 4 of 32, and the other direction's by 0.02 eV on average (1% of the mean value), and by over 0.1 eV in 3 of 32. In tests, mostly of metals' grain boundaries, a new search in a cell of about twice the area changed the easiest direction's value by 0.15 eV on average (8% of the mean value), and by over 0.1 eV in 7 of 12, and the other direction's by 0.13 eV on average (6% of the mean value), and by over 0.1 eV in 3 of 11. One ordered boundary or interface at 0 K isn't a real one, which is more disordered and has many routes.", "lab_check": "This sort missed its lab check, of activation energies along wires' interfaces. Differences between liners or caps were off by 0.39 eV, or 128% of their measured size. Real liners and caps are often amorphous, and ours are crystals.", "clean_interface": {"method": "r²SCAN", "surface_cells_of_wire_and_partner": [4, 1], "angle_between_their_shortest_lattice_vectors_deg": 0.0, "wire_strain_percent": 0, "partner_principal_strains_percent": [2.8, 2.8], "wire_thickness_A": 14.3, "partner_thickness_A": 10.9, "wire_atoms_in_a_full_layer": 12, "wire_atoms_added_at_the_interface": 3, "wires_outer_layers": [{"atoms": 3, "spacing_from_the_partners_first_layer_A": 0.12}, {"atoms": 12, "spacing_from_the_partners_first_layer_A": 2.1}], "pairs_across_the_interface": {"Cu-O": {"shortest_A": 1.81, "within_2.38_A": {"pairs_per_nm2": 18.1, "mean_A": 1.93}}, "Cu-Si": {"shortest_A": 2.73, "within_2.92_A": {"pairs_per_nm2": 9.0, "mean_A": 2.76}}}, "work_of_separation_J_m2": 4.25, "parted_face": "The faces keep the interface's own arrangement or number of atoms, so they aren't both perfect.", "work_of_adhesion_against_a_perfect_face_J_m2": 3.77, "work_of_parting_one_layer_within_the_wire_J_m2": 3.17, "bonds_that_the_partners_bare_face_formed_A": {"O-O": [1.61, 1.61, 1.61]}, "found_by": "learned potentials' searches over translations and the number of the wire's atoms, with the lowest forms relaxed in r²SCAN. The orientation and termination were chosen, and the interface was kept sharp."}, "in_the_perfect_crystal": [{"defect": "Pd on a site", "searched": {"PET-MAD": {"starts": 5, "forms": 1}, "r²SCAN": {"forms": 1}}, "forms": [{"form": "A", "Pd": {"neighbours_A": {"Cu": [2.57, 2.57, 2.57, 2.57, 2.57, 2.57, 2.57, 2.57, 2.57, 2.57, 2.57, 2.58]}, "next_atom_beyond_those_A": 3.57, "Voronoi_volume_A3": 12.0, "from_the_nearest_Cu_site_A": 0.0, "Bader_charge_e": -0.42}, "over_the_lowest_form_eV": {"r²SCAN": 0.0}}], "lowest_form_over_the_lowest_state_of_Pd_here_eV": {"r²SCAN": 0.0, "PBEsol": 0.0, "RPBE": 0.0}}, {"defect": "Pd in place of Cu, with one Cu vacancy", "searched": {"PET-MAD": {"starts": 20, "forms": 6, "paths": 8}, "r²SCAN": {"forms": 6, "paths": 2}}, "forms": [{"form": "A", "Pd": {"neighbours_A": {"Cu": [2.53, 2.53, 2.54, 2.54, 2.56, 2.57, 2.6, 2.6, 2.6, 2.6, 2.62]}, "next_atom_beyond_those_A": 3.48, "Voronoi_volume_A3": 13.0, "from_the_nearest_Cu_site_A": 0.09, "Bader_charge_e": -0.4}, "emptiest_Cu_site_before_it_was_emptied": {"neighbours_A": {"Cu": [2.53, 2.53, 2.53, 2.53, 2.53, 2.53, 2.53, 2.53, 2.53, 2.53, 2.53, 2.53]}, "next_atom_beyond_those_A": 3.58, "Voronoi_volume_A3": 11.4}, "nearest_atom_to_that_site_now_A": 2.44, "Pd_to_that_A": 2.44, "over_the_lowest_form_eV": {"r²SCAN": 0.0}}, {"form": "B", "Pd": {"neighbours_A": {"Cu": [2.57, 2.57, 2.57, 2.57, 2.57, 2.57, 2.57, 2.58, 2.58, 2.58, 2.58, 2.58]}, "next_atom_beyond_those_A": 3.57, "Voronoi_volume_A3": 12.1, "from_the_nearest_Cu_site_A": 0.01, "Bader_charge_e": -0.42}, "emptiest_Cu_site_before_it_was_emptied": {"neighbours_A": {"Cu": [2.53, 2.53, 2.53, 2.53, 2.53, 2.53, 2.53, 2.53, 2.53, 2.53, 2.53, 2.53]}, "next_atom_beyond_those_A": 3.58, "Voronoi_volume_A3": 11.4}, "nearest_atom_to_that_site_now_A": 2.48, "Pd_to_that_A": 6.68, "over_the_lowest_form_eV": {"r²SCAN": 0.02}}, {"form": "C", "Pd": {"neighbours_A": {"Cu": [2.56, 2.56, 2.56, 2.56, 2.57, 2.57, 2.57, 2.57, 2.57, 2.57, 2.57, 2.57]}, "next_atom_beyond_those_A": 3.57, "Voronoi_volume_A3": 12.0, "from_the_nearest_Cu_site_A": 0.01, "Bader_charge_e": -0.43}, "emptiest_Cu_site_before_it_was_emptied": {"neighbours_A": {"Cu": [2.53, 2.53, 2.53, 2.53, 2.53, 2.53, 2.53, 2.53, 2.53, 2.53, 2.53, 2.53]}, "next_atom_beyond_those_A": 3.58, "Voronoi_volume_A3": 11.4}, "nearest_atom_to_that_site_now_A": 2.5, "Pd_to_that_A": 3.57, "over_the_lowest_form_eV": {"r²SCAN": 0.04}}], "lowest_form_over_the_lowest_state_of_Pd_here_eV": {"r²SCAN": 1.12, "PBEsol": 1.23, "RPBE": 0.98}, "main_hops": [{"hop": 1, "between_forms": ["A", "A"], "atoms_that_move_A": [["Pd", 2.36]], "Pd_at_the_top": {"neighbours_A": {"Cu": [2.42, 2.42, 2.42, 2.42, 2.74, 2.74, 2.74, 2.74]}, "next_atom_beyond_those_A": 3.29, "Voronoi_volume_A3": 15.0, "Bader_charge_e": -0.29}, "top_over_its_two_ends_eV": {"r²SCAN": [0.95, 0.95]}, "top_over_the_lowest_form_eV": {"r²SCAN": 0.95}}], "lowest_route_in_any_direction": {"hops_in_a_repeat": 5, "repeat_A": 2.53, "highest_hop": 1, "migration_barrier_eV": {"r²SCAN": 0.95, "PBEsol": 0.98, "RPBE": 0.84}}}, {"defect": "Pd as an interstitial, or on a site beside an interstitial Cu atom", "not_calculated": "The learned potential put this defect's forms, and any routes that it found, over 1 eV above another's."}], "at_the_interface": [{"defect": "Pd on a site", "searched": {"PET-MAD": {"starts": 25, "forms": 9}, "r²SCAN": {"forms": 4}}, "forms": [{"form": "A", "Pd": {"height_A": -3.23, "neighbours_A": {"Cu": [2.51, 2.54, 2.54, 2.56, 2.58, 2.59, 2.6, 2.6, 2.6, 2.6, 2.6, 2.61]}, "next_atom_beyond_those_A": 3.39, "Voronoi_volume_A3": 12.1, "from_the_nearest_Cu_site_A": 0.03, "Bader_charge_e": -0.39}, "over_the_lowest_form_eV": {"r²SCAN": 0.0}}, {"form": "B", "Pd": {"height_A": -3.23, "neighbours_A": {"Cu": [2.5, 2.53, 2.54, 2.56, 2.58, 2.6, 2.6, 2.6, 2.61, 2.61, 2.61, 2.61]}, "next_atom_beyond_those_A": 3.38, "Voronoi_volume_A3": 12.1, "from_the_nearest_Cu_site_A": 0.04, "Bader_charge_e": -0.39}, "over_the_lowest_form_eV": {"r²SCAN": 0.03}}, {"form": "C", "Pd": {"height_A": -3.3, "neighbours_A": {"Cu": [2.49, 2.49, 2.53, 2.54, 2.56, 2.56, 2.56, 2.57, 2.57, 2.6, 2.6, 2.64]}, "next_atom_beyond_those_A": 3.52, "Voronoi_volume_A3": 11.8, "from_the_nearest_Cu_site_A": 0.02, "Bader_charge_e": -0.4}, "over_the_lowest_form_eV": {"r²SCAN": 0.06}}], "lowest_form_over_the_lowest_state_of_Pd_here_eV": {"r²SCAN": 0.0, "PBEsol": 0.0, "RPBE": 0.0}}, {"defect": "Pd in place of Cu, with one Cu vacancy", "searched": {"PET-MAD": {"starts": 256, "forms": 225, "paths": 359}, "r²SCAN": {"forms": 25, "paths": 15, "further_tops_looked_at": 21}}, "forms": [{"form": "A", "Pd": {"height_A": -3.12, "neighbours_A": {"Cu": [2.47, 2.52, 2.54, 2.54, 2.56, 2.57, 2.6, 2.61, 2.62, 2.62, 2.65, 2.66]}, "next_atom_beyond_those_A": 3.45, "Voronoi_volume_A3": 12.1, "from_the_nearest_Cu_site_A": 0.24, "Bader_charge_e": -0.39}, "emptiest_Cu_site_before_it_was_emptied": {"height_A": 0.73, "neighbours_A": {"O": [1.81, 1.82]}, "next_atom_beyond_those_A": 2.44, "Voronoi_volume_A3": 13.3}, "nearest_atom_to_that_site_now_A": 1.4, "Pd_to_that_A": 4.58, "over_the_lowest_form_eV": {"r²SCAN": 0.0}}, {"form": "B", "Pd": {"height_A": -3.08, "neighbours_A": {"Cu": [2.52, 2.53, 2.54, 2.55, 2.56, 2.58, 2.6, 2.61, 2.64, 2.65, 2.69, 2.73]}, "next_atom_beyond_those_A": 3.29, "Voronoi_volume_A3": 12.4, "from_the_nearest_Cu_site_A": 0.19, "Bader_charge_e": -0.39}, "emptiest_Cu_site_before_it_was_emptied": {"height_A": 0.73, "neighbours_A": {"O": [1.81, 1.82]}, "next_atom_beyond_those_A": 2.44, "Voronoi_volume_A3": 13.3}, "nearest_atom_to_that_site_now_A": 1.41, "Pd_to_that_A": 4.28, "over_the_lowest_form_eV": {"r²SCAN": 0.02}}, {"form": "C", "Pd": {"height_A": -3.12, "neighbours_A": {"Cu": [2.47, 2.51, 2.52, 2.54, 2.56, 2.57, 2.6, 2.61, 2.63, 2.63, 2.67, 2.75]}, "next_atom_beyond_those_A": 3.46, "Voronoi_volume_A3": 12.2, "from_the_nearest_Cu_site_A": 0.23, "Bader_charge_e": -0.38}, "emptiest_Cu_site_before_it_was_emptied": {"height_A": 0.73, "neighbours_A": {"O": [1.81, 1.82]}, "next_atom_beyond_those_A": 2.44, "Voronoi_volume_A3": 13.3}, "nearest_atom_to_that_site_now_A": 1.42, "Pd_to_that_A": 4.61, "over_the_lowest_form_eV": {"r²SCAN": 0.04}}, {"form": "D", "Pd": {"height_A": -3.18, "neighbours_A": {"Cu": [2.5, 2.51, 2.53, 2.55, 2.57, 2.58, 2.59, 2.6, 2.6, 2.61, 2.64]}, "next_atom_beyond_those_A": 3.48, "Voronoi_volume_A3": 13.1, "from_the_nearest_Cu_site_A": 0.17, "Bader_charge_e": -0.39}, "emptiest_Cu_site_before_it_was_emptied": {"height_A": -1.36, "neighbours_A": {"Cu": [2.43, 2.43, 2.44, 2.46, 2.48, 2.53, 2.53, 2.55, 2.55, 2.58]}, "next_atom_beyond_those_A": 3.12, "Voronoi_volume_A3": 12.8}, "nearest_atom_to_that_site_now_A": 2.26, "Pd_to_that_A": 2.3, "over_the_lowest_form_eV": {"r²SCAN": 0.35}}, {"form": "E", "Pd": {"height_A": -1.28, "neighbours_A": {"Cu": [2.47, 2.51, 2.52, 2.52, 2.52, 2.58, 2.58, 2.59, 2.59]}, "next_atom_beyond_those_A": 3.09, "Voronoi_volume_A3": 14.4, "from_the_nearest_Cu_site_A": 0.09, "Bader_charge_e": -0.37}, "emptiest_Cu_site_before_it_was_emptied": {"height_A": -1.36, "neighbours_A": {"Cu": [2.43, 2.43, 2.46, 2.46, 2.48, 2.53, 2.53, 2.55, 2.55, 2.58]}, "next_atom_beyond_those_A": 3.14, "Voronoi_volume_A3": 12.9}, "nearest_atom_to_that_site_now_A": 2.33, "Pd_to_that_A": 2.61, "over_the_lowest_form_eV": {"r²SCAN": 0.37}}, {"form": "F", "Pd": {"height_A": -1.28, "neighbours_A": {"Cu": [2.5, 2.51, 2.52, 2.54, 2.56, 2.58, 2.58, 2.58, 2.61, 2.63]}, "next_atom_beyond_those_A": 3.08, "Voronoi_volume_A3": 13.8, "from_the_nearest_Cu_site_A": 0.14, "Bader_charge_e": -0.36}, "emptiest_Cu_site_before_it_was_emptied": {"height_A": -1.12, "neighbours_A": {"O": [2.05]}, "next_atom_beyond_those_A": 2.52, "Voronoi_volume_A3": 11.9}, "nearest_atom_to_that_site_now_A": 2.37, "Pd_to_that_A": 4.24, "over_the_lowest_form_eV": {"r²SCAN": 0.73}}, {"form": "G", "Pd": {"height_A": -1.5, "neighbours_A": {"Cu": [2.44, 2.49, 2.52, 2.55, 2.56, 2.56, 2.58, 2.61, 2.66]}, "next_atom_beyond_those_A": 3.16, "Voronoi_volume_A3": 14.5, "from_the_nearest_Cu_site_A": 0.19, "Bader_charge_e": -0.38}, "emptiest_Cu_site_before_it_was_emptied": {"height_A": -3.34, "neighbours_A": {"Cu": [2.46, 2.46, 2.49, 2.5, 2.5, 2.5, 2.51, 2.53, 2.53, 2.56, 2.56, 2.65]}, "next_atom_beyond_those_A": 3.52, "Voronoi_volume_A3": 11.3}, "nearest_atom_to_that_site_now_A": 2.29, "Pd_to_that_A": 2.29, "over_the_lowest_form_eV": {"r²SCAN": 0.76}}], "lowest_form_over_the_lowest_state_of_Pd_here_eV": {"r²SCAN": 0.19, "PBEsol": 0.02, "RPBE": 0.33}, "main_hops": [{"hop": 1, "between_forms": ["G", "D"], "atoms_that_move_A": [["Pd", 2.13]], "Pd_at_the_top": {"height_A": -2.11, "neighbours_A": {"Cu": [2.43, 2.43, 2.45, 2.49, 2.69, 2.71, 2.71, 2.74, 2.85]}, "next_atom_beyond_those_A": 3.11, "Voronoi_volume_A3": 14.7, "Bader_charge_e": -0.35}, "top_over_its_two_ends_eV": {"r²SCAN": [0.27, 0.68]}, "top_over_the_lowest_form_eV": {"r²SCAN": 1.03}}, {"hop": 2, "between_forms": ["one that isn't listed", "one that isn't listed"], "atoms_that_move_A": [["Cu", 2.51]], "Cu_at_the_top": {"height_A": -1.17, "neighbours_A": {"O": [2.14], "Cu": [2.3, 2.39, 2.41, 2.59, 2.61, 2.73]}, "next_atom_beyond_those_A": 3.07, "Voronoi_volume_A3": 15.6, "Bader_charge_e": 0.25}, "top_over_the_lowest_form_eV": {"r²SCAN": 1.24}}, {"hop": 3, "between_forms": ["one that isn't listed", "one that isn't listed"], "atoms_that_move_A": [["Cu", 2.56]], "Cu_at_the_top": {"height_A": -1.15, "neighbours_A": {"O": [2.15], "Cu": [2.29, 2.43, 2.5, 2.59, 2.76], "Pd": [2.47]}, "next_atom_beyond_those_A": 2.99, "Voronoi_volume_A3": 14.8, "Bader_charge_e": 0.29}, "top_over_the_lowest_form_eV": {"r²SCAN": 1.27}}, {"hop": 4, "between_forms": ["F", "E"], "atoms_that_move_A": [["Cu", 2.62]], "Cu_at_the_top": {"height_A": -1.03, "neighbours_A": {"Cu": [2.3, 2.41, 2.42, 2.56, 2.65, 2.94], "O": [2.49, 2.88]}, "next_atom_beyond_those_A": 3.06, "Voronoi_volume_A3": 15.5, "Bader_charge_e": 0.22}, "top_over_its_two_ends_eV": {"r²SCAN": [0.57, 0.94]}, "top_over_the_lowest_form_eV": {"r²SCAN": 1.31}}], "lowest_route_along_[-101]": {"hops_in_a_repeat": 18, "repeat_A": {"[-101]": 2.53, "[1-21]": 4.38}, "highest_hop": 4, "migration_barrier_eV": {"r²SCAN": 1.31, "PBEsol": 1.63, "RPBE": 1.03}}, "lowest_route_along_[1-21]": {"hops_in_a_repeat": 18, "repeat_A": {"[-101]": 2.53, "[1-21]": 4.38}, "highest_hop": 4, "migration_barrier_eV": {"r²SCAN": 1.31, "PBEsol": 1.63, "RPBE": 1.03}}}, {"defect": "Pd as an interstitial, or on a site beside an interstitial Cu atom", "searched": {"PET-MAD": {"starts": 205, "forms": 104, "paths": 584}, "r²SCAN": {"forms": 14, "paths": 2, "further_tops_looked_at": 7}}, "forms": [{"form": "A", "Pd": {"height_A": -1.26, "neighbours_A": {"Cu": [2.52, 2.53, 2.54, 2.57, 2.57, 2.58, 2.58, 2.58, 2.61, 2.63, 2.63]}, "next_atom_beyond_those_A": 3.13, "Voronoi_volume_A3": 12.8, "from_the_nearest_Cu_site_A": 0.19, "Bader_charge_e": -0.38}, "Cu_atom_farthest_off_a_site": {"height_A": 0.5, "neighbours_A": {"O": [1.96, 2.2, 2.55], "Cu": [2.37, 2.37, 2.5]}, "next_atom_beyond_those_A": 2.63, "Voronoi_volume_A3": 12.4, "from_the_nearest_Cu_site_A": 2.11}, "Pd_to_that_A": 2.63, "host_atoms_well_off_their_sites": 1, "over_the_lowest_form_eV": {"r²SCAN": 0.0}}, {"form": "B", "Pd": {"height_A": -1.26, "neighbours_A": {"Cu": [2.52, 2.53, 2.54, 2.54, 2.54, 2.57, 2.58, 2.59, 2.59, 2.6]}, "next_atom_beyond_those_A": 3.02, "Voronoi_volume_A3": 13.8, "from_the_nearest_Cu_site_A": 0.18, "Bader_charge_e": -0.38}, "Cu_atom_farthest_off_a_site": {"height_A": 0.52, "neighbours_A": {"O": [1.97, 2.35, 2.47], "Cu": [2.36, 2.36, 2.52, 2.55]}, "next_atom_beyond_those_A": 2.82, "Voronoi_volume_A3": 12.3, "from_the_nearest_Cu_site_A": 2.14}, "Pd_to_that_A": 4.01, "host_atoms_well_off_their_sites": 1, "over_the_lowest_form_eV": {"r²SCAN": 0.04}}, {"form": "C", "Pd": {"height_A": -3.2, "neighbours_A": {"Cu": [2.51, 2.53, 2.53, 2.55, 2.59, 2.59, 2.6, 2.6, 2.62, 2.63, 2.64, 2.65]}, "next_atom_beyond_those_A": 3.27, "Voronoi_volume_A3": 12.2, "from_the_nearest_Cu_site_A": 0.14, "Bader_charge_e": -0.39}, "Cu_atom_farthest_off_a_site": {"height_A": 0.5, "neighbours_A": {"O": [1.97, 2.44, 2.45], "Cu": [2.36, 2.38, 2.51, 2.52]}, "next_atom_beyond_those_A": 2.81, "Voronoi_volume_A3": 12.3, "from_the_nearest_Cu_site_A": 2.17}, "Pd_to_that_A": 5.3, "host_atoms_well_off_their_sites": 1, "over_the_lowest_form_eV": {"r²SCAN": 0.07}}, {"form": "D", "Pd": {"height_A": 0.44, "neighbours_A": {"O": [2.27, 2.49, 2.79], "Cu": [2.4, 2.45, 2.49, 2.61, 2.67], "Si": [2.86]}, "next_atom_beyond_those_A": 2.97, "Voronoi_volume_A3": 13.3, "from_the_nearest_Cu_site_A": 2.13, "Bader_charge_e": 0.02}, "over_the_lowest_form_eV": {"r²SCAN": 0.82}}, {"form": "E", "Pd": {"height_A": 0.34, "neighbours_A": {"O": [2.1, 2.11], "Cu": [2.36, 2.37, 2.65, 2.67, 2.69, 2.69]}, "next_atom_beyond_those_A": 3.14, "Voronoi_volume_A3": 14.3, "from_the_nearest_Cu_site_A": 1.89, "Bader_charge_e": 0.14}, "host_atoms_well_off_their_sites": 3, "over_the_lowest_form_eV": {"r²SCAN": 1.36}}], "lowest_form_over_the_lowest_state_of_Pd_here_eV": {"r²SCAN": 0.48, "PBEsol": 0.56, "RPBE": 0.71}, "main_hops": [{"hop": 1, "between_forms": ["D", "E"], "atoms_that_move_A": [["Pd", 1.94], ["O", 1.09]], "Pd_at_the_top": {"height_A": 0.38, "neighbours_A": {"O": [2.12, 2.13], "Cu": [2.35, 2.42, 2.48, 2.59]}, "next_atom_beyond_those_A": 3.03, "Voronoi_volume_A3": 13.9, "Bader_charge_e": 0.16}, "top_over_its_two_ends_eV": {"r²SCAN": [0.66, 0.12]}, "top_over_the_lowest_form_eV": {"r²SCAN": 1.49}}, {"hop": 2, "between_forms": ["D", "E"], "atoms_that_move_A": [["Pd", 3.12], ["O", 1.03], ["O", 0.94]], "Pd_at_the_top": {"height_A": 0.37, "neighbours_A": {"O": [2.15, 2.18], "Cu": [2.37, 2.37, 2.58, 2.64]}, "next_atom_beyond_those_A": 2.74, "Voronoi_volume_A3": 13.7, "Bader_charge_e": 0.14}, "top_over_its_two_ends_eV": {"r²SCAN": [0.7, 0.16]}, "top_over_the_lowest_form_eV": {"r²SCAN": 1.52}}], "lowest_route_along_[-101]": {"hops_in_a_repeat": 2, "repeat_A": {"[-101]": 2.53, "[1-21]": 4.38}, "highest_hop": 2, "migration_barrier_eV": {"r²SCAN": 1.52, "PBEsol": 1.51, "RPBE": 1.29}}, "lowest_route_along_[1-21]": {"hops_in_a_repeat": 2, "repeat_A": {"[-101]": 2.53, "[1-21]": 4.38}, "highest_hop": 2, "migration_barrier_eV": {"r²SCAN": 1.52, "PBEsol": 1.51, "RPBE": 1.29}}}], "result": {"in the perfect crystal": {"carried_in_r²SCAN_by": "Pd in place of Cu, with one Cu vacancy", "activation_energy_eV": {"r²SCAN": 2.07, "PBEsol": 2.21, "RPBE": 1.82}}, "along [-101]": {"carried_in_r²SCAN_by": "Pd in place of Cu, with one Cu vacancy", "activation_energy_eV": {"r²SCAN": 1.5, "PBEsol": 1.65, "RPBE": 1.36}}, "along [1-21]": {"carried_in_r²SCAN_by": "Pd in place of Cu, with one Cu vacancy", "activation_energy_eV": {"r²SCAN": 1.5, "PBEsol": 1.65, "RPBE": 1.36}}, "segregation_energy_eV_negative_if_bound": {"r²SCAN": 0.02, "PBEsol": 0.03, "RPBE": 0.01}, "easiest_top_over_the_lowest_state_in_the_perfect_crystal_eV": {"r²SCAN": 1.52, "PBEsol": 1.68, "RPBE": 1.38}, "easiest_direction_less_the_perfect_crystal_eV": {"r²SCAN": -0.57, "PBEsol": -0.55, "RPBE": -0.46}, "agreement": "The methods agree on the sign. In r²SCAN, PBEsol and RPBE the activation energy is lower along the interface. They span 0.11 eV, or 19% of the largest.", "with_the_segregation_energy_counted": {"about": "That difference plus the segregation energy is the change in the activation energy of the flux of Pd, while it's dilute and in equilibrium with the perfect crystal. A strongly bound one soon fills its sites, and then gains less.", "easiest_direction_less_the_perfect_crystal_eV": {"r²SCAN": -0.55, "PBEsol": -0.52, "RPBE": -0.45}, "agreement": "The methods agree on the sign. In r²SCAN, PBEsol and RPBE that flux has a lower activation energy along the interface. They span 0.10 eV, or 18% of the largest."}, "log10_rates": {"about": "The common logarithm of (kT/h) exp(−E/kT), per second, with that activation energy as E. The prefactor is assumed, and entropies and correlation are left out, so it may be off by a few powers of ten.", "at_100_C": {"easiest direction": {"r²SCAN": -7.4, "PBEsol": -9.4, "RPBE": -5.5, "spread": 3.9}, "perfect crystal": {"r²SCAN": -15.1, "PBEsol": -17.0, "RPBE": -11.7, "spread": 5.3}}, "at_400_C": {"easiest direction": {"r²SCAN": 1.9, "PBEsol": 0.8, "RPBE": 3.0, "spread": 2.2}, "perfect crystal": {"r²SCAN": -2.4, "PBEsol": -3.4, "RPBE": -0.5, "spread": 2.9}}}}, "structures": {"of": "Pd in place of Cu, with one Cu vacancy, at the interface, relaxed in r²SCAN", "cell_A": [[7.585, 4.3792, 0.0], [-7.585, 4.3792, 0.0], [0.9284, 1.6236, 25.1475]], "interface_at_z_A": 12.57, "symbols": "Si Si Si O O O O O O Cu Cu Cu Cu Cu Cu Cu Cu Cu Cu Cu Cu O O O O O O Si Si Si O O O O O O Si Si Si O O O O O O Si Si Si O O O O O O Si Si Si O O O O O O Cu Cu Cu Cu Cu Cu Cu Cu Cu Cu Cu Cu Cu Cu Cu Cu Cu Cu Cu Cu Cu Cu Cu Cu Cu Cu Cu Cu Cu Cu Cu Cu Cu Cu Cu Cu Cu Cu Cu Cu Cu Cu Cu Cu Cu Cu Cu Cu Cu Cu Cu Cu Cu Cu Cu Cu Cu Cu Cu Cu Cu Cu Cu Cu Cu Cu Cu Cu Cu Cu Cu Cu Cu Pd", "lowest_form_A": [[4.91, 5.27, 21.64], [2.38, 0.89, 21.64], [7.44, 0.89, 21.64], [4.43, 3.96, 22.44], [1.9, 8.34, 22.44], [6.96, -0.42, 22.44], [2.57, 2.06, 22.78], [7.63, 2.06, 22.78], [5.1, 6.44, 22.78], [5.28, -0.58, 23.81], [3.96, 1.52, 24.16], [1.36, 1.56, 24.25], [7.8, -0.66, 24.17], [6.41, 1.56, 24.25], [2.75, 3.8, 23.81], [1.43, 5.9, 24.16], [7.81, 3.8, 23.81], [5.28, 3.72, 24.17], [3.88, 5.94, 24.25], [2.75, 8.1, 24.17], [6.49, 5.9, 24.16], [2.66, 4.26, 13.41], [7.59, 4.16, 13.47], [4.67, -0.31, 13.06], [4.5, 2.24, 13.46], [2.2, 6.84, 13.25], [7.1, -1.99, 13.51], [4.77, 0.82, 14.22], [2.44, 5.64, 14.27], [7.41, 5.46, 14.43], [3.73, 5.91, 15.2], [1.2, 1.43, 15.21], [6.21, 1.04, 14.97], [3.69, 0.54, 15.38], [1.19, 5.24, 15.28], [6.23, 5.1, 15.46], [4.84, 5.4, 16.24], [2.36, 0.88, 16.22], [7.38, 0.92, 16.1], [4.4, 4.01, 16.94], [1.86, 8.29, 16.93], [7.09, -0.43, 16.93], [2.64, 2.06, 17.29], [7.46, 2.17, 17.13], [5.11, 6.56, 17.32], [3.52, 3.19, 18.02], [0.88, 7.53, 17.97], [6.11, -1.14, 18.02], [2.53, 4.21, 18.78], [7.57, 4.25, 18.74], [5.16, -0.05, 18.73], [4.51, 2.49, 19.08], [1.82, 6.72, 19.01], [7.03, -1.93, 19.08], [4.94, 1.12, 19.83], [2.37, 5.44, 19.82], [7.45, 5.46, 19.82], [3.8, 5.74, 20.54], [1.29, 1.34, 20.54], [6.35, 1.4, 20.56], [3.81, 0.67, 20.89], [1.29, 5.01, 20.94], [6.33, 5.04, 20.91], [5.55, -2.98, 1.02], [4.28, -0.82, 1.0], [1.77, -0.8, 1.08], [0.52, 1.42, 1.03], [6.83, -0.8, 1.08], [3.02, 1.4, 1.02], [1.75, 3.56, 1.0], [0.5, 5.78, 1.02], [5.58, 1.42, 1.03], [4.3, 3.58, 1.08], [3.05, 5.8, 1.03], [6.81, 3.56, 1.0], [6.84, 5.04, 3.1], [5.56, -1.52, 3.11], [3.05, 7.24, 3.13], [1.78, 0.67, 3.11], [0.52, 2.86, 3.12], [4.31, 0.66, 3.1], [3.03, 2.86, 3.11], [1.78, 5.04, 3.09], [6.84, 0.67, 3.11], [5.58, 2.86, 3.12], [4.31, 5.05, 3.11], [0.5, 7.24, 3.11], [0.53, 8.69, 5.18], [6.85, -2.26, 5.18], [4.32, 6.51, 5.2], [3.06, -0.06, 5.2], [1.79, 2.12, 5.19], [5.58, -0.06, 5.18], [4.31, 2.13, 5.18], [3.05, 4.32, 5.18], [0.52, 4.31, 5.18], [6.84, 2.13, 5.19], [5.58, 4.32, 5.18], [1.79, 6.5, 5.18], [1.81, 7.95, 7.25], [0.54, 1.39, 7.25], [5.59, 5.78, 7.28], [4.33, -0.79, 7.3], [3.08, 1.41, 7.28], [6.85, -0.8, 7.25], [5.58, 1.4, 7.25], [4.32, 3.61, 7.25], [1.8, 3.59, 7.26], [0.53, 5.77, 7.25], [6.86, 3.59, 7.26], [3.07, 5.79, 7.25], [3.12, 7.21, 9.38], [6.86, 5.05, 9.36], [5.62, -1.53, 9.39], [4.37, 0.68, 9.41], [0.53, 2.86, 9.31], [6.84, 0.66, 9.3], [5.58, 2.86, 9.29], [3.1, 2.91, 9.37], [1.83, 5.07, 9.32], [0.54, 7.2, 9.33], [4.32, 5.07, 9.36], [4.37, 6.51, 11.44], [3.13, -0.05, 11.66], [0.53, 8.7, 11.56], [6.89, -2.22, 11.49], [5.67, -0.04, 11.41], [1.82, 2.17, 11.38], [0.54, 4.37, 11.26], [6.85, 2.14, 11.27], [4.34, 2.19, 11.46], [3.07, 4.36, 11.47], [1.79, 6.54, 11.42], [5.59, 4.35, 11.29], [6.06, 3.19, 13.39], [1.1, 3.33, 13.41], [1.84, 0.62, 9.45]], "top_of_the_easiest_route_A": [[4.91, 5.27, 21.64], [2.38, 0.89, 21.64], [7.44, 0.89, 21.64], [4.43, 3.96, 22.44], [1.9, 8.34, 22.44], [6.96, -0.42, 22.44], [2.57, 2.06, 22.78], [7.63, 2.06, 22.78], [5.1, 6.44, 22.78], [5.28, -0.58, 23.81], [3.96, 1.52, 24.16], [1.36, 1.56, 24.25], [7.8, -0.66, 24.17], [6.41, 1.56, 24.25], [2.75, 3.8, 23.81], [1.43, 5.9, 24.16], [7.81, 3.8, 23.81], [5.28, 3.72, 24.17], [3.88, 5.94, 24.25], [2.75, 8.1, 24.17], [6.49, 5.9, 24.16], [2.5, 4.04, 13.42], [7.74, 4.05, 13.47], [5.24, -0.22, 13.46], [4.54, 2.31, 13.48], [2.17, 6.61, 13.36], [6.97, -2.21, 13.35], [4.89, 1.04, 14.41], [2.36, 5.35, 14.36], [7.41, 5.37, 14.36], [3.72, 5.68, 15.19], [1.16, 1.44, 15.19], [6.2, 1.45, 15.29], [3.67, 0.65, 15.41], [1.14, 5.12, 15.4], [6.25, 4.98, 15.44], [4.89, 5.27, 16.24], [2.31, 0.95, 16.22], [7.39, 0.96, 16.26], [4.46, 3.91, 16.99], [1.86, 8.33, 16.92], [6.98, -0.45, 16.94], [2.54, 2.12, 17.3], [7.61, 2.09, 17.37], [5.09, 6.49, 17.28], [3.49, 3.2, 18.06], [0.97, 7.59, 18.06], [6.03, -1.18, 18.03], [2.54, 4.31, 18.74], [7.61, 4.3, 18.76], [5.08, -0.08, 18.73], [4.41, 2.45, 19.14], [1.96, 6.87, 19.11], [6.97, -1.92, 19.11], [4.92, 1.09, 19.85], [2.4, 5.49, 19.84], [7.45, 5.49, 19.85], [3.83, 5.74, 20.54], [1.3, 1.38, 20.54], [6.34, 1.36, 20.54], [3.81, 0.62, 20.92], [1.28, 5.04, 20.91], [6.35, 5.03, 20.93], [5.54, -2.97, 1.01], [4.27, -0.8, 0.99], [1.76, -0.79, 1.08], [0.51, 1.43, 1.02], [6.82, -0.8, 1.08], [3.01, 1.41, 1.01], [1.74, 3.57, 0.99], [0.48, 5.79, 1.01], [5.57, 1.43, 1.02], [4.29, 3.59, 1.08], [3.04, 5.81, 1.02], [6.8, 3.57, 0.99], [6.82, 5.06, 3.08], [5.54, -1.5, 3.1], [3.04, 7.26, 3.12], [1.76, 0.69, 3.09], [0.5, 2.88, 3.11], [4.29, 0.69, 3.08], [3.01, 2.88, 3.1], [1.76, 5.07, 3.08], [6.82, 0.69, 3.09], [5.56, 2.88, 3.11], [4.29, 5.07, 3.1], [0.49, 7.26, 3.09], [0.5, 8.72, 5.15], [6.81, -2.23, 5.16], [4.29, 6.53, 5.18], [3.03, -0.02, 5.16], [1.76, 2.16, 5.16], [5.55, -0.03, 5.14], [4.28, 2.17, 5.15], [3.02, 4.35, 5.16], [0.49, 4.35, 5.16], [6.82, 2.16, 5.16], [5.55, 4.35, 5.18], [1.76, 6.53, 5.16], [1.77, 8.0, 7.21], [0.48, 1.43, 7.21], [5.55, 5.82, 7.29], [4.29, -0.74, 7.23], [3.02, 1.45, 7.23], [6.8, -0.75, 7.2], [5.55, 1.44, 7.19], [4.28, 3.65, 7.24], [1.76, 3.63, 7.22], [0.5, 5.82, 7.24], [6.83, 3.64, 7.24], [3.03, 5.81, 7.24], [3.04, 7.25, 9.26], [1.72, 0.71, 9.24], [6.82, 5.13, 9.39], [5.56, -1.44, 9.33], [4.31, 0.74, 9.29], [0.48, 2.89, 9.21], [6.8, 0.68, 9.25], [5.55, 2.87, 9.21], [3.04, 2.92, 9.34], [1.78, 5.1, 9.32], [0.53, 7.3, 9.33], [4.28, 5.14, 9.43], [5.26, 6.4, 11.54], [0.4, 8.7, 11.48], [5.59, 0.02, 11.45], [1.67, 2.13, 11.21], [0.46, 4.3, 11.19], [6.84, 2.08, 11.21], [4.26, 2.14, 11.46], [3.02, 4.32, 11.47], [1.74, 6.48, 11.42], [5.54, 4.14, 11.21], [6.15, 3.16, 13.33], [3.77, 7.48, 13.32], [0.9, 3.17, 13.27], [2.99, -0.06, 11.3]]}, "run_times": ["search for forms and paths on the learned potential PET-MAD, 21 runs (107 to 139 atoms): 3 to 4,101 s each on 8 vCPUs (AMD EPYC, Intel Xeon).", "search for forms and paths on the learned potential PET-MAD, 2 runs (137 to 139 atoms): 2,855 to 6,503 s each on 16 vCPUs (AMD EPYC, Intel Xeon).", "force constants on the learned potential PET-MAD, from which DFT's optimiser starts, 19 runs (137 to 139 atoms): 38 to 212 s each on 8 vCPUs (AMD EPYC, Intel Xeon).", "r²SCAN relaxations of forms, paths and saddles in the DFT code, 24 runs (137 to 139 atoms): 12 to 154 s each on one H100.", "r²SCAN single point, with a search for lower electronic states, in the DFT code, 26 runs (107 to 139 atoms): 37 to 63 s each on one H100.", "PBEsol stresses of the perfect crystal, for its lattice, in the DFT code (1 atoms): 4 s on 16 vCPUs (AMD EPYC).", "PBEsol single point, with a search for lower electronic states, in the DFT code, 14 runs (107 to 139 atoms): 25 to 72 s each on one H100.", "RPBE stresses of the perfect crystal, for its lattice, in the DFT code (1 atoms): 5 s on 16 vCPUs (AMD EPYC).", "RPBE single point, with a search for lower electronic states, in the DFT code, 14 runs (107 to 139 atoms): 25 to 36 s each on one H100.", "r²SCAN single point, with a search for lower electronic states, in the DFT code (138 atoms): 46 s on one H200.", "PBEsol single point, with a search for lower electronic states, in the DFT code (138 atoms): 27 s on one H200.", "RPBE single point, with a search for lower electronic states, in the DFT code (138 atoms): 26 s on one H200.", "r²SCAN relaxations of forms, paths and saddles in the DFT code, 8 runs (107 to 108 atoms): 210 to 524 s each on 8 vCPUs (AMD EPYC 9755).", "r²SCAN single point, with a search for lower electronic states, in the DFT code (108 atoms): 441 s on 16 vCPUs (AMD EPYC).", "PBEsol single point, with a search for lower electronic states, in the DFT code (108 atoms): 281 s on 16 vCPUs (AMD EPYC).", "RPBE single point, with a search for lower electronic states, in the DFT code (108 atoms): 298 s on 16 vCPUs (AMD EPYC)."]}